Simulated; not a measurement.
{"formula": "Ti6PdGe", "space_group": "Pm-3", "property": "optical response and colour of a metal", "method": {"name": "r²SCAN", "program": "dft", "known_error": "In our tests on 21 metals, its reflectance near 633 nm missed the measured one by 4 percentage points in the median, but by 19 to 28 in copper, TiN and AuAl₂, and in an earlier test by 38 in VN."}, "notes": ["The spectrum is that of independent particles, without local fields or spin–orbit coupling. The free electrons' damping isn't calculated, but taken as 0.1 eV. The transitions between bands are smeared by 0.1 eV, and their lifetimes, which would smooth peaks and dips, are left out.", "A reflectance is a flat surface's at normal incidence, and the colour is that of its mirror reflection in daylight. They and ε are means over polarisations. The film is free-standing and has that mean ε, and the sunlight is AM1.5G. The sphere is far smaller than the wavelength, and a value for a range is a mean over photon energy.", "These are the figures of the magnetic order that is given, and can change much with that order. The plasma energy and colour can be far off if the moments are false.", "The lowest plasmon is taken as the first energy at which ε₁ rises through zero with an ε₂ under 2, or under 5 if that zero is sharp. The strongest peak of energy loss can lie far higher. Over 8 eV ε₁ often grazes zero, so the plasmon can be many eV wide, and another zero could have counted. Its energy hasn't been tested against measurement."], "caution": "The crystal's structure or ground state is in some doubt; see the notes after the results.", "values": {"unscreened_plasma_energy_of_free_electrons_eV": 2.57, "lowest_plasmon_eV": 16.45, "interband_onset_eV": null, "reflectance_percent": {"450 nm": 48, "550 nm": 60, "633 nm": 68, "650 nm": 70}, "permittivity_at_633_nm": {"ε1": -12, "ε2": 17}, "interband_ε2": {"0.5 eV": 96, "0.75 eV": 67, "1 eV": 56, "1.25 eV": 58, "1.5 eV": 46, "2 eV": 16, "3 eV": 12, "5 eV": 8.9}, "plasmonic_quality_−ε1/ε2_at_633_nm": 0.72, "colour_CIELAB": {"L*": 82, "a*": 2, "b*": 10, "C*": 10}, "sunlight_absorbed_by_an_opaque_piece_percent": 35, "daylight_through_a_10_nm_film_percent": 27, "absorption_of_a_small_sphere_in_water_um2_per_um3": {"400 to 700 nm": 18, "700 to 1350 nm": 2.9}, "mean_interband_ε2_from_800_to_2500_nm": 62}, "structure": {"cell": {"a": 5.038}, "sites": [["Ti", "6f", 0.2462, 0, 0.5], ["Pd", "1a", 0, 0, 0], ["Ge", "1b", 0.5, 0.5, 0.5]], "relaxed_in": "r²SCAN", "starting_structure": "a calculated one from the Alexandria database"}, "ground_state": {"method": "r²SCAN", "program": "dft", "energy_above_hull_meV_per_atom": 21, "magnetic_order": "ferromagnetic", "kind_of_order_is_decided_in_this_method": false}, "notes_on_the_results": {"notes": ["The mean ε₁ first rises through zero at 0.16 eV, but with an ε₂ of 316 that is too damped to count as a plasmon. The lowest zero that is sharp, or has little loss, is the plasmon at 16.45 eV.", "The mean ε₂ of the transitions between bands is already over 1 at 0.3 eV, the lowest energy that is looked at, so no onset is given. A clear window, in which it stays under 1 just above the plasmon, is looked for only where the plasmon lies under 5 eV.", "The absorption of a small sphere of it in water has no strong, clear peak between 0.5 and 5 eV, but rises to 60 μm² per μm³ by 5 eV. The sphere's plasmon needs ε₁ near −3.5 and a small ε₂.", "The remaining notes are on the crystal's structure and ground state.", "The magnetic order is undecided, since the lowest states are too close to rank with confidence. DFT often gives a metal weak moments that the real one lacks, so this one's may not be real."]}, "run_times": {"this_property": ["r²SCAN single point with independent-particle optics (8 atoms, 686 k-points, 127 bands, k·p interpolation between the k-points, spin-polarised): 1.9 min on 4 vCPUs (AMD EPYC)."]}}